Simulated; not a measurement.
{"formula": "CuC3NH4I", "space_group": "P-1", "property": "point defect", "of": {"defect": "I vacancy"}, "method": {"name": "DD-RSH-CAM supercell at one k-point, with the atoms held where r²SCAN+rVV10 left them after a search in PBEsol, and corrected for its size", "program": "VASP 6.6.1, with our DFT code for the band gap and the permittivities, and pydefect 0.10.1 for the correction", "known_error": "Seven anion vacancies' levels were 0.2 eV from measured ones on average."}, "notes": ["Charges from +3 to −1 were calculated, in a supercell of 100 atoms whose images lie 10.3 Å apart. There, at one mean-value k-point, away from Γ, VASP relaxed eleven defect structures with PBEsol, and then, with r²SCAN+rVV10, the best at each charge that the defect held. A relaxation stops, often at its first step in the second functional, once it is predicted to gain under 4 meV more in the first or 8 meV in the second, and that gain is counted. One that runs out of steps may have up to 50 meV left. The size correction (after Kumagai and Oba) uses a static permittivity of 4.2 to 5.9 by axis.", "Only the nearest neighbours are listed, so longer bonds may be left out.", "The remaining notes are on the crystal's structure and ground state.", "Another structure of this formula may hold other molecules, as an isomer does, and then isn't a form of the same compound.", "r²SCAN binds monovalent Cu in halides too weakly against divalent Cu and the metal, by 0.3 to 0.5 eV for each Cu atom in our tests against measurement. So it makes the real CuCl, CuBr and CuI unstable, and halides with less Cu too stable.", "r²SCAN+rVV10 puts Cu's and Ag's filled d levels too high, so such a compound's gap is typically 0.6 to 1.1 eV too narrow, and can close."], "caution": "Some of these results are doubtful; see the notes after them.", "values": {"host_band_gap_eV": 3.36, "stable_charges": [1, 0, -1], "transition_levels": [{"charges": "+1/0", "above_valence_band_eV": 2.84, "below_conduction_band_eV": 0.52}, {"charges": "0/-1", "above_valence_band_eV": 2.9, "below_conduction_band_eV": 0.46}]}, "structure": {"cell": {"a": 4.204, "b": 7.983, "c": 8.173, "alpha": 111.43, "beta": 102.87, "gamma": 93.07}, "sites": [["N", "2i", 0.1155, 0.1502, 0.1651], ["H", "2i", 0.1502, -0.0078, 0.7299], ["H", "2i", 0.2705, 0.4176, 0.032], ["H", "2i", 0.3819, 0.6455, 0.8532], ["H", "2i", 0.5077, 0.2731, 0.9037], ["Cu", "2i", 0.2769, 0.3587, 0.404], ["C", "2i", 0.0817, 0.9958, 0.8513], ["C", "2i", 0.1998, 0.1461, 0.0137], ["C", "2i", 0.4131, 0.3055, 0.0239], ["I", "2i", 0.1716, 0.6832, 0.407]], "relaxed_in": "r²SCAN+rVV10", "starting_structure": "a measured one from the Crystallography Open Database"}, "ground_state": {"method": "r²SCAN+rVV10", "program": "our DFT code", "energy_above_hull_meV_per_atom": 189, "magnetic_order": "none"}, "notes_on_the_results": {"notes": ["VASP then ran DD-RSH-CAM on three of the defect's structures and on the perfect cell, with the atoms held. Those are the states that were stable in r²SCAN or might become so, and the hybrid hasn't tested any other charge. The valence-band top is the perfect cell's highest level, moved by r²SCAN's step from its k-point to the true top, and the gap of 3.4 eV is DD-RSH-CAM's by our DFT code. These values leave out spin–orbit coupling, which narrows the ground state's gap by 0.06 eV. DD-RSH-CAM's share of exact exchange falls from 100% at short range to 24% at long range, which is the inverse of the crystal's electronic permittivity, and is half way between at 0.4 Å. In our tests DD-RSH-CAM gives Cu₂O its measured gap, but makes those of CuCl, CuBr and CuI 0.5 to 0.8 eV too wide.", "As the Fermi level rises through the gap, the defect's charge goes from +1 to 0, then −1. (+1/0) lies 2.84 eV above the valence-band top and 0.52 eV below the conduction-band bottom. (0/−1) lies 2.90 eV above the valence-band top and 0.46 eV below the conduction-band bottom.", "Counting from the valence-band top, the study from r²SCAN+rVV10's energies, in HSE06's gap of 2.0 eV, has (+1/−1) at 1.65 eV. That puts (+1/−1) 0.38 eV below HSE06's conduction-band bottom.", "At a charge of +1, one Cu atom nearby moves 1.3 Å away from the site, and then has 1 N at 1.99 Å and 1 H at 2.37 Å, while one other Cu atom moves 0.7 Å away from the site. At a charge of 0, with one unpaired electron and 76% of the atoms' spin on three Cu and two I, one Cu atom nearby moves 1.5 Å, and then has 1 N at 1.99 Å and 1 H at 2.37 Å. At a charge of −1, one Cu atom nearby moves 1.3 Å, and then has 1 N at 2.00 Å and 2 Cu at 2.38 to 2.42 Å.", "The charge 0 is stable by only 0.03 eV, which is within this method's error, so it may not be stable at all.", "The remaining notes are on the crystal's structure and ground state.", "Its volume ends 6% smaller than in the measured structure from which it began. The calculation leaves out thermal and zero-point expansion.", "Another structure of this formula, a measured one (COD 7217320) in space group Pcca, lies 5 meV per atom below the crystal."]}, "run_times": {"this_property": ["Our DFT code, r²SCAN DFPT permittivity and Born charges with their ground state (20 atoms, 112 k-points, further k-points of its own for the field's response): 46 s on 16 vCPUs (Intel Xeon).", "Our DFT code, RPA@r²SCAN dielectric matrix at one q-point with its ground state (20 atoms, 2 k-points, 1,027 empty bands, 150 eV screening cutoff): 25 s on 16 vCPUs (Intel Xeon).", "Our DFT code, DD-RSH-CAM single point (20 atoms, 72 k-points): 4.9 min on 16 vCPUs (Intel Xeon).", "Our DFT code, DD-RSH-CAM's screened stand-in single point with band energies (20 atoms, 72 k-points, bands at 5 k-points): 4.2 min on 16 vCPUs (Intel Xeon).", "Our DFT code, r²SCAN single point (20 atoms, 48 k-points): 27 s on 4 vCPUs (Intel Xeon).", "Our DFT code, r²SCAN single point (20 atoms, 168 k-points): 22 s on 16 vCPUs (Intel Xeon).", "Our DFT code, r²SCAN single point with band energies, 4 runs (20 atoms): from 8 s (48 k-points, bands at 30 k-points) to 12 s (48 k-points, bands at 170 k-points) on 16 vCPUs (Intel Xeon), summing to 41 s.", "Our DFT code, HSE06 single point with band energies (20 atoms, 72 k-points, bands at 6 k-points): 5.3 min on 16 vCPUs (Intel Xeon).", "Our DFT code, r²SCAN DFPT Γ-point phonons, permittivity and Born charges with their ground state (20 atoms, 112 k-points, further k-points of its own for the field's response): 2.0 min on 16 vCPUs (Intel Xeon).", "pydefect, finite-size charge corrections, 12 runs: 2 to 3 s each on 4 vCPUs (AMD EPYC), summing to 26 s.", "Its runs, timed or not, include those on the perfect crystal, and the semilocal search for the defect's structures."]}}